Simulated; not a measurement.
{"formula": "Be4H7Br", "space_group": "Pmn2_1", "property": "Bader charges", "method": {"name": "r²SCAN, with Bader's analysis of the density", "program": "our DFT code", "known_error": "In our tests on over 100 crystals, our DFT code's and VASP's mean charges of an element differed by 0.01 e in the median, and by about 0.3 e at most, in perchlorates, where our DFT code's match a calculation with all the electrons."}, "notes": ["A Bader charge is not an oxidation state: in a salt it's usually smaller, and in an alloy it also counts how the atoms share the space.", "Our own script averages the atoms' charges, and gives any maximum of the density on a bond between two like atoms of a non-metal or metalloid to those atoms.", "The remaining notes are on the crystal's structure and ground state.", "The gap in r²SCAN is typically 20 to 30% too narrow, by our tests."], "structure": {"cell": {"a": 11.958, "b": 4.741, "c": 4.32}, "sites": [["Be", "4b", 0.0947, 0.0033, 0], ["Be", "4b", 0.2472, 0.6672, 0.2873], ["H", "2a", 0, 0.8667, 0.8456], ["H", "4b", 0.1464, 0.8043, 0.1999], ["H", "4b", 0.1656, 0.1259, 0.7728], ["H", "4b", 0.2224, 0.5695, 0.596], ["Br", "2a", 0, 0.3029, 0.2754]], "relaxed_in": "r²SCAN", "starting_structure": "a calculated one from the Alexandria database"}, "values": {"mean_charges_e": {"Be": 1.67, "H": -0.84, "Br": -0.82}, "mean_basin_volumes_Å3": {"Be": 2.1, "H": 11.4, "Br": 34.1}}, "ground_state": {"method": "r²SCAN", "program": "our DFT code", "energy_above_hull_meV_per_atom": 37, "magnetic_order": "none"}, "run_times": {"this_property": ["Our DFT code, r²SCAN single point with Bader charges (24 atoms, 168 k-points): 12 s on 16 vCPUs (Intel Xeon)."]}}